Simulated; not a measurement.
{"formula": "Nd4InSbS9", "space_group": "P4_32_12", "property": "a calculation that gave no result", "of": "the band gap in LAK, TASK, mTASK or HLE17, semilocal stand-ins for a hybrid", "method": {"name": "a meta-GGA made for gaps, starting from the crystal as relaxed in r²SCAN", "program": "VASP 6.6.1", "settings": {"functional": "mTASK"}, "in_general": "Each meta-GGA is self-consistent on the ground state's structure and magnetic order, without spin–orbit coupling. Against measured gaps, our mean signed errors for s–p semiconductors and for insulators over 4.5 eV were: TASK +0.1 and −0.5 eV, mTASK +0.4 and +0.5, LAK −0.2 and −2.4, HLE17 −0.3 and −1.7, and r²SCAN −0.6 and −2.5. All were low for oxides with empty d shells, and TASK averaged −0.7 in oxides and fluorides. VASP gives the levels, and our own scripts find the band edges. Any check in GPAW calls Libxc through a wrapper of our own for LAK and HLE17, and makes some of its PAW files afresh.", "caveats": ["Our PAW files hold the 4f electrons of Nd in the core, as those of a trivalent ion, so its 4f moments and levels are left out unless a method treats that shell by name."]}, "notes": ["Its times may leave out other runs that it had begun."], "structure": {"cell": {"a": 10.209, "c": 28.038}, "sites": [["Nd", "8b", -0.0006, 0.2346, 0.3007], ["Nd", "8b", 0.0099, 0.3482, 0.4476], ["Nd", "8b", 0.057, 0.7262, 0.5934], ["Nd", "8b", 0.0599, 0.2748, 0.5892], ["In", "8b", 0.0118, 0.7951, 0.4537], ["Sb", "8b", 0.0093, 0.1368, 0.8065], ["S", "4a", 0.1949, 0.1949, 0], ["S", "4a", 0.8189, 0.8189, 0], ["S", "8b", -0.0017, 0.4968, 0.7821], ["S", "8b", 0.0048, 0.6013, 0.4016], ["S", "8b", 0.0042, 0.9854, 0.398], ["S", "8b", 0.0133, 0.1729, 0.7119], ["S", "8b", 0.0213, 0.812, 0.7], ["S", "8b", 0.1755, 0.7015, 0.8737], ["S", "8b", 0.1881, 0.2984, 0.3721], ["S", "8b", 0.1974, 0.7987, 0.9928]], "relaxed_in": "r²SCAN", "starting_structure": "a measured one from the Crystallography Open Database"}, "notes_on_the_results": {"notes": ["It was stopped before it finished."]}, "run_times": {"this_calculation": ["VASP, mTASK ground state and band-edge search, unfinished (120 atoms, 9 k-points): 20 h on 60 vCPUs (Intel Xeon)."]}}